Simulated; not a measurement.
{"formula": "C9H10Br3NO", "space_group": "P-1", "property": "spin–orbit splittings at the band edges", "method": {"name": "r²SCAN with spin–orbit coupling", "program": "dft", "known_error": "In our tests on 11 semiconductors with no atom heavier than tellurium, r²SCAN's split-off energies were typically 5% under the measured ones (in Carrier and Wei, arXiv:cond-mat/0403409), while its gaps are usually too narrow, and its spin splittings have had only one test against measurement (Sakano et al., arXiv:1205.3005)."}, "notes": ["The bands, and so the gap, were made self-consistent with spin–orbit coupling, with no atom moved.", "The crystal has an inversion, which with time reversal keeps every level twofold, so no band's spins are split.", "Coordinates of k are in the reciprocal axes of the conventional cell.", "The remaining notes are on the crystal's structure and ground state.", "In a crystal of molecules, the gap in r²SCAN+rVV10 was typically 35 to 45% narrower than by G₀W₀ in our tests."], "values": {"r²SCAN_gap_without_the_coupling_eV": 3.55, "r²SCAN_gap_with_the_coupling_eV": 3.55, "valence_top_at": "zone-boundary point k = (0.5, 0.5, 0.5)", "conduction_bottom_at": "zone-boundary point k = (0.5, 0.5, 0)", "valence_spin_splitting_meV": 0, "valence_spin_splitting_coefficient_α_eV_Å": 0, "conduction_spin_splitting_meV": 0, "conduction_spin_splitting_coefficient_α_eV_Å": 0}, "structure": {"cell": {"a": 7.015, "b": 7.867, "c": 10.521, "alpha": 77.56, "beta": 79.49, "gamma": 66.96}, "sites": [["C", "2i", 0.0177, 0.4159, 0.2037], ["C", "2i", 0.0553, 0.1288, 0.7544], ["C", "2i", 0.1416, 0.5422, 0.677], ["C", "2i", 0.1491, 0.8303, 0.1552], ["C", "2i", 0.1599, 0.2488, 0.7899], ["C", "2i", 0.2079, 0.6299, 0.1342], ["C", "2i", 0.2432, 0.3601, 0.6772], ["C", "2i", 0.2547, 0.3197, 0.2306], ["C", "2i", 0.318, 0.478, 0.2419], ["H", "2i", -0.0008, 0.6524, 0.9618], ["H", "2i", 0.0251, 0.1711, 0.652], ["H", "2i", 0.1265, 0.924, 0.0614], ["H", "2i", 0.1526, -0.0195, 0.768], ["H", "2i", 0.2707, 0.8482, 0.1967], ["H", "2i", 0.254, 0.5199, 0.3384], ["H", "2i", 0.2827, 0.1618, 0.8527], ["H", "2i", 0.2985, 0.605, 0.0395], ["H", "2i", 0.3739, 0.2977, 0.608], ["H", "2i", 0.4864, 0.4404, 0.2311], ["O", "2i", 0.0443, 0.6796, 0.8666], ["N", "2i", 0.0057, 0.607, 0.1364], ["Br", "2i", 0.2194, 0.7288, 0.5612], ["Br", "2i", 0.3177, 0.1218, 0.3824], ["Br", "2i", 0.4177, 0.2051, 0.0762]], "relaxed_in": "r²SCAN+rVV10", "starting_structure": "a measured one from the Crystallography Open Database"}, "ground_state": {"method": "r²SCAN+rVV10", "program": "dft", "energy_above_hull_meV_per_atom": 275, "magnetic_order": "none"}, "notes_on_the_results": {"notes": ["Without the coupling, neither edge is a threefold level that lies clear of the other bands, so no split-off energy is given."]}, "run_times": {"this_property": ["r²SCAN single point, 2 runs (48 atoms): 6 s (18 k-points) and 18 s (90 k-points) on 16 vCPUs (AMD EPYC).", "r²SCAN single point with band energies, 2 runs (48 atoms, 18 k-points): 7 s (bands at 14 k-points) and 22 s (bands at 94 k-points) on 16 vCPUs (AMD EPYC).", "r²SCAN+SOC single point with band energies (48 atoms, 18 k-points, with a search for the band edges over many further k-points): 20 s on 16 vCPUs (AMD EPYC).", "Together these used 19 vCPU-minutes."]}}